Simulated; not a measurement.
{"formula": "CaAl2Br8", "space_group": "C2/m", "property": "relaxed structure and formation energy", "method": {"name": "r²SCAN+rVV10", "program": "dft", "known_error": "On crystals of molecules or chains in our tests, it missed measured formation enthalpies by 0.07 eV per atom and volumes by 3% on average. Its competing phases and elements may have used any of our builds. Put on one zero, their energies agreed within 0.13 meV per atom in nine of ten, but about one magnetic run in fifty ended in another state."}, "notes": ["The hull is built from a list of measured and predicted phases of these elements, in the same method. Most of those were relaxed by a learned potential and then loosely by DFT, which in a few left the potential's cell as it was.", "A label such as Br1 counts that element's sites, in the structure's order.", "The formation energy is relative to fcc Ca, fcc Al and solid Br₂.", "The gap of a halide in r²SCAN+rVV10 is typically 25 to 35% too narrow, by our tests."], "caution": "Some of these results are doubtful; see the notes after them.", "structure": {"cell": {"a": 13.671, "b": 8.131, "c": 6.539, "beta": 95.88}, "sites": [["Ca", "2a", 0, 0, 0], ["Al", "4i", 0.1842, 0, 0.635], ["Br", "4i", 0.1791, 0, 0.2781], ["Br", "4i", 0.3445, 0, 0.7628], ["Br", "8j", 0.0972, 0.2257, 0.744]], "relaxed_in": "r²SCAN+rVV10", "before_relaxation": {"source": "a calculated one from the Open Quantum Materials Database", "space_group": "C2/m", "cell": {"a": 13.117, "b": 9.962, "c": 6.603, "beta": 98.24}, "sites": [["Ca", "2a", 0, 0, 0], ["Al", "4i", 0.199, 0, 0.6597], ["Br", "4i", 0.1915, 0, 0.3014], ["Br", "4i", 0.3674, 0, 0.7998], ["Br", "8j", 0.1076, 0.186, 0.7607]]}}, "values": {"formation_energy_eV_per_atom": -1.536, "energy_above_hull_meV_per_atom": 0, "cohesive_energy_eV_per_atom": 3.5, "band_gap_eV": 4.57, "gap_is_direct": true, "least_direct_gap_eV": 4.57, "density_g_per_cm3": 3.37, "volume_Å3_per_atom": 32.87, "magnetic_order": "none", "dimensions_of_bonding": 1, "is_polar": false, "nearest_neighbours_Å": {"Al–Br": 2.26, "Ca–Br": 2.9}, "neighbours": {"Ca": "6 Br at 2.90 Å [CaBr₆ octahedron, angles 79 to 101°]", "Al": "4 Br (1 at 2.26, 1 at 2.33 and 2 at 2.34 Å) [AlBr₄ tetrahedron, angles 103 to 113°]", "Br1": "1 Al at 2.33 Å and 1 Ca at 2.90 Å", "Br2": "1 Al at 2.26 Å", "Br3": "1 Al at 2.34 Å and 1 Ca at 2.90 Å"}, "shortest_distances_of_other_pairs_Å": {"Ca–Al": 3.64}, "lowest_mixture_of_other_formulas": [{"formula": "AlBr3", "space_group": "C2/m", "share_of_atoms": 0.727, "formation_energy_eV_per_atom": -1.246, "structure_is_by_analogy": true}, {"formula": "CaBr2", "space_group": "R-3m", "share_of_atoms": 0.273, "formation_energy_eV_per_atom": -2.298, "structure_is_from": "Alexandria"}], "energy_above_that_mixture_meV_per_atom": -4}, "notes_on_the_results": {"notes": ["DFT reaches this structure both by itself and after a learned potential has taken the relaxation's first steps. No distortion of lower symmetry was looked for, except any that an order of spins or orbitals brings, so the crystal may be unstable against one.", "The crystal's relaxation moved far from the starting structure.", "Through its 6 Br, Ca shares edges with 2 Al, and corners with 2 Al. Through its 4 Br, Al shares an edge with 1 Ca, and a corner with 1 Ca.", "The strongest bonds, judged by their lengths, form chains, and the shortest contact between those is Br–Br at 3.80 Å.", "The AlBr₃ in the mixture lies 26 meV per atom below a measured form, which is in space group P2_1/c (COD 1557154).", "The CaBr₂ in the mixture lies 7 meV per atom below a measured form, which is in space group Pnnm (COD 4031227).", "Another structure of this formula, one built by analogy with a form of CaAl₂Cl₈, in space group I4_1/acd, lies 5 meV per atom below the crystal, which counts as a tie, and has nearly the same volume.", "No moments survive from a start with parallel spins.", "The band gap is direct, at Γ."]}, "run_times": {"relaxation_and_ground_state": ["The learned potential PET-MAD, first guess at the structure, which DFT may not use (11 atoms): 19 s on 4 vCPUs (AMD EPYC).", "r²SCAN+rVV10 single point, 2 runs (11 atoms, spin-polarised): 9 s (30 k-points) and 14 s (24 k-points) on 4 vCPUs.", "r²SCAN+rVV10 relaxation, 4 runs (11 atoms): from 5 s (24 k-points, 2 steps) to 12 s (18 k-points, 8 steps) on 4 vCPUs, summing to 39 s.", "r²SCAN+rVV10 single point with band energies, 2 runs (11 atoms, 30 k-points): 12 s (bands at 5 k-points) and 35 s (bands at 67 k-points) on 4 vCPUs (Intel Xeon).", "Together these used 8.5 vCPU-minutes."]}}